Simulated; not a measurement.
{"formula": "BaMg2Bi2", "space_group": "I4/mmm", "property": "surface energy and band edges", "of": {"face": "(1 0 1)", "termination": "half a plane of Ba, with Mg at 1.11 Å beneath it as cut"}, "method": {"name": "r²SCAN+rVV10 on a slab, with HSE06 for the band edges that are marked so", "program": "dft", "known_error": "In our tests on ten faces, ionisation energies were on average 0.4 eV off in HSE06 and 0.8 in r²SCAN, and up to 1.1 and 1.7 too low (MgO), and seven faces' affinities 0.3 and 0.4 eV off on average, and up to 0.9 and 1.2; the surface energy is untested."}, "notes": ["The cut leaves half of one plane on each side, and a face that ends in a whole plane can have very different values.", "The slab is bare and stoichiometric. A learned potential (PET-OMat) chose its cut and starting positions, from which r²SCAN+rVV10 relaxed it, with its middle held. A reconstruction may have been missed.", "The remaining notes are on the crystal's structure and ground state.", "The ground state's two gaps alone don't show whether spin–orbit coupling has inverted the bands.", "Without spin–orbit coupling, the gap in r²SCAN+rVV10 of a compound of Pb, Bi or Po can be far wider than the real one, as it is in PbTe and Bi₂Te₃.", "With spin–orbit coupling a gap in r²SCAN+rVV10 is usually too narrow, unless the bands are inverted, so it needn't be nearer the real one than the gap without."], "caution": "Some of these results are doubtful; see the notes after them.", "values": {"surface_energy_J_per_m2": 0.69, "ionisation_energy_eV": 2.65, "electron_affinity_eV": 2.19, "ionisation_energy_hse06_eV": 2.67, "electron_affinity_hse06_eV": 2.12, "gap_at_face_eV": 0.46, "tensile_surface_stress_averaged_over_directions_N_per_m": -0.1, "outer_atoms_move_out_from_slab_middle_A": {"Ba": -0.59}}, "structure": {"cell": {"a": 4.625, "c": 14.981}, "sites": [["Ba", "2a", 0, 0, 0], ["Mg", "4d", 0, 0.5, 0.25], ["Bi", "4e", 0, 0, 0.372]], "relaxed_in": "r²SCAN+rVV10", "starting_structure": "a calculated one from the Alexandria database", "slab": {"atoms": 60, "thickness_A": 26.5, "surface_cell": {"a": 8.17, "b": 9.25, "gamma": 73.6}}}, "ground_state": {"method": "r²SCAN+rVV10", "program": "dft", "energy_above_hull_meV_per_atom": 21, "magnetic_order": "none"}, "notes_on_the_results": {"notes": ["The cut breaks 11.0 Ba–Bi (3.79 Å) and 5.5 Mg–Bi (2.95 Å) bonds per nm², besides 5.5 Mg–Mg (3.27 Å) contacts, for the two new faces together.", "The values leave out spin–orbit coupling, which takes the crystal's gap from 0.46 to 0.07 eV, and can move both band edges. If it inverts the bands, the real face may have states that cross the gap.", "Another cut of this face gives 0.65 J/m².", "The remaining notes are on the crystal's structure and ground state.", "The crystal lies 21 meV per atom above another structure of this formula, a measured one (COD 7221204) in space group P-3m1."]}, "run_times": {"this_property": ["The learned potential PET-OMat, first guess at the structure, which DFT may not use (5 atoms): 7 s on 4 vCPUs (AMD EPYC).", "The learned potential PET-OMat, screening and relaxations of candidate slabs, 3 runs (at most 128 atoms): from 30 s (1 face) to 3.0 min (13 faces) on 16 vCPUs, summing to 4.1 min.", "r²SCAN+rVV10 relaxation in a fixed cell, 8 runs (cell with vacuum): from 12 s (20 atoms, 16 k-points, 2 steps) to 66 s (60 atoms, 9 k-points, 5 steps) on 16 vCPUs (AMD EPYC), summing to 4.0 min.", "r²SCAN+rVV10 single point, 6 runs: from 18 s (10 atoms, 5×5×5 k-mesh) to 70 s (25 atoms, 8 k-points, cell with vacuum) on 4 vCPUs (Intel Xeon), summing to 3.5 min.", "r²SCAN+rVV10 single point, 10 runs: from 9 s (10 atoms, 128 k-points) to 2.8 min (60 atoms, 16 k-points, cell with vacuum) on 16 vCPUs, summing to 6.1 min.", "r²SCAN+rVV10 single point with band energies, 4 runs (cell with vacuum): from 32 s (30 atoms, 25 k-points, bands at 16 k-points) to 2.1 min (60 atoms, 16 k-points, bands at 17 k-points) on 16 vCPUs, summing to 5.1 min.", "r²SCAN+rVV10 single point with band energies (5 atoms, 147 k-points, bands at 1 k-point): 7 s on 4 vCPUs (Intel Xeon).", "HSE06 single point with band energies (5 atoms, 147 k-points, bands at 7 k-points): 19 s on 16 vCPUs (AMD EPYC).", "HSE06 single point, 4 runs (cell with vacuum): from 27 s (20 atoms, 9 k-points) to 3.5 min (40 atoms, 4 k-points) on 16 vCPUs, summing to 5.5 min.", "Together these used 6.9 vCPU-hours.", "These runs were for 4 cuts of its faces together."]}}